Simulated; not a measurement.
{"formula": "Rb2BaPbBr6", "space_group": "P2_1/c", "property": "electric field gradients and quadrupole couplings", "method": {"name": "r²SCAN+rVV10", "program": "dft", "known_error": "In our tests on 74 crystals, 83 quadrupole couplings of various elements lay typically 10% from the measured ones, and within 25% four times in five, though small ones can be far off."}, "notes": ["The gradients are for atoms at rest. Vzz is the tensor's principal value of largest size. A coupling is the size of eQVzz/h, for the isotope's tabulated quadrupole moment Q (Stone, IAEA, INDC(NDS)-0833, 2021). A site's number counts its element's sites in the structure's order.", "Spin–orbit coupling is left out, which can move the gradients at and beside Pb. In our tests it moved some heavy elements' by next to nothing, and Bi's in Bi₂Se₃ by over half.", "We haven't compared a gradient at Pb with measurement, so the known error doesn't cover it.", "The remaining notes are on the crystal's structure and ground state.", "Without spin–orbit coupling, the gap in r²SCAN+rVV10 of a halide of Tl or Pb is typically about 10% too narrow.", "With spin–orbit coupling a gap in r²SCAN+rVV10 is usually too narrow, so it needn't be nearer the real one than the gap without."], "values": {"sites": {"Rb": {"Vzz_1e21_V_per_m2": -2.13, "asymmetry": 0.6, "isotope": "87Rb", "quadrupole_coupling_size_MHz": 6.88, "highest_NQR_line_MHz": 3.64}, "Ba": {"Vzz_1e21_V_per_m2": 1.55, "asymmetry": 0.63, "isotope": "137Ba", "quadrupole_coupling_size_MHz": 8.86, "highest_NQR_line_MHz": 4.72}, "Pb": {"Vzz_1e21_V_per_m2": 3.32, "asymmetry": 0.49}, "Br1": {"Vzz_1e21_V_per_m2": 11.0, "asymmetry": 0.3, "Vzz_axis": "towards a neighbouring Pb", "isotope": "79Br", "quadrupole_coupling_size_MHz": 82.1, "highest_NQR_line_MHz": 41.6}, "Br2": {"Vzz_1e21_V_per_m2": 10.7, "asymmetry": 0.08, "Vzz_axis": "towards a neighbouring Pb", "isotope": "79Br", "quadrupole_coupling_size_MHz": 80.2, "highest_NQR_line_MHz": 40.1}, "Br3": {"Vzz_1e21_V_per_m2": 11.4, "asymmetry": 0.19, "Vzz_axis": "towards a neighbouring Pb", "isotope": "79Br", "quadrupole_coupling_size_MHz": 85.4, "highest_NQR_line_MHz": 42.9}}}, "structure": {"cell": {"a": 7.821, "b": 8.625, "c": 13.83, "beta": 123.45}, "sites": [["Rb", "4e", 0.2902, 0.0924, 0.7527], ["Ba", "2a", 0, 0, 0], ["Pb", "2d", 0.5, 0, 0.5], ["Br", "4e", 0.1272, 0.0445, 0.259], ["Br", "4e", 0.2475, 0.6829, 0.0636], ["Br", "4e", 0.3951, 0.1958, 0.0644]], "relaxed_in": "r²SCAN+rVV10", "starting_structure": "a calculated one from the Alexandria database"}, "ground_state": {"method": "r²SCAN+rVV10", "program": "dft", "energy_above_hull_meV_per_atom": 48, "magnetic_order": "none"}, "notes_on_the_results": {"notes": ["By Löwdin's projections, Br1's p orbital along the axis of Vzz holds 1.75 electrons, and the two across it 1.90 each on average; Br2's p orbital along the axis of Vzz holds 1.75 electrons, and the two across it 1.90 each on average; Br3's p orbital along the axis of Vzz holds 1.75 electrons, and the two across it 1.90 each on average. These counts move charge from anions to cations, so they compare only between sites with like neighbours, and to about 0.03 electron. In our tests an imbalance of under 0.2 electron followed the gradient poorly."]}, "run_times": {"this_property": ["r²SCAN+rVV10 single point with electric field gradients (20 atoms, 60 k-points): 20 s on 16 vCPUs (Intel Xeon).", "r²SCAN+rVV10 single point (20 atoms, 60 k-points): 29 s on 16 vCPUs (Intel Xeon).", "Together these used 13 vCPU-minutes."]}}